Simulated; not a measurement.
{"formula": "K3Ce3MgS8", "space_group": "R-3m", "property": "Bader charges", "method": {"name": "r²SCAN+rVV10, with Bader's analysis of the density", "program": "our DFT code", "known_error": "In our tests on over 100 crystals, our DFT code's and VASP's mean charges of an element differed by 0.01 e in the median, and by about 0.3 e at most, in perchlorates, where our DFT code's match a calculation with all the electrons."}, "notes": ["A Bader charge is not an oxidation state: in a salt it's usually smaller, and in an alloy it also counts how the atoms share the space.", "Our own script averages the atoms' charges, and gives any maximum of the density on a bond between two like atoms of a non-metal or metalloid to those atoms.", "Electrons between the atoms, as in an electride, count as an atom's unless the density has a maximum there.", "The remaining notes are on the crystal's structure and ground state.", "r²SCAN leaves the 4f electron of trivalent Ce at the Fermi level, which can make an insulator a metal. A partly filled 4f shell has several states in r²SCAN, and a calculation can end in one that is up to 0.1 eV per atom above the lowest.", "r²SCAN+rVV10 can give a metal moments that are too large, or that the real one lacks, and can choose the wrong order."], "caution": "The crystal's structure or ground state is in some doubt; see the notes after the results.", "structure": {"cell": {"a": 8.079, "c": 21.961}, "sites": [["K", "9d", 0.5, 0, 0.5], ["Ce", "9e", 0.5, 0, 0], ["Mg", "3a", 0, 0, 0], ["S", "6c", 0, 0, 0.2636], ["S", "18h", 0.1635, 0.8365, 0.0648]], "relaxed_in": "r²SCAN+rVV10", "starting_structure": "a calculated one from the Alexandria database"}, "values": {"mean_charges_e": {"K": 0.82, "Ce": 1.96, "Mg": 1.71, "S": -1.26}, "mean_basin_volumes_Å3": {"K": 21.6, "Ce": 19.0, "Mg": 6.2, "S": 34.6}}, "ground_state": {"method": "r²SCAN+rVV10", "program": "our DFT code", "energy_above_hull_meV_per_atom": 61, "magnetic_order": "ferromagnetic", "kind_of_order_is_decided_in_this_method": false}, "notes_on_the_results": {"notes": ["The basins leave out 2% of the cell, where the density is under 0.001 electrons per bohr³.", "The remaining notes are on the crystal's structure and ground state.", "The magnetic order is undecided, since the lowest states are too close to rank with confidence.", "The ground state's Fermi level lies less than 0.1 eV above a gap of about 1.1 eV, with 1 electron between them for every 15 atoms, and less than 0.1 eV below a gap of about 0.4 eV, with 2 holes between them for every 15 atoms."]}, "run_times": {"this_property": ["Our DFT code, r²SCAN+rVV10 single point with Bader charges (15 atoms, 6×6×6 k-mesh, spin-polarised): 2.7 min on 16 vCPUs (Intel Xeon)."]}}